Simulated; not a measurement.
{"formula": "K2Tl3GaI6", "space_group": "C2/m", "property": "Bader charges", "method": {"name": "r²SCAN+rVV10, with Bader's analysis of the density", "program": "our DFT code", "known_error": "In our tests on over 100 crystals, our DFT code's and VASP's mean charges of an element differed by 0.01 e in the median, and by about 0.3 e at most, in perchlorates, where our DFT code's match a calculation with all the electrons."}, "notes": ["Sites are numbered by element in the order of the structure's list, and are given only where an element's atoms differ by 0.05 e or more.", "A Bader charge is not an oxidation state: in a salt it's usually smaller, and in an alloy it also counts how the atoms share the space.", "Our own script averages the atoms' charges, and gives any maximum of the density on a bond between two like atoms of a non-metal or metalloid to those atoms.", "The values leave out spin–orbit coupling.", "The remaining notes are on the crystal's structure and ground state.", "Without spin–orbit coupling, the gap in r²SCAN+rVV10 of a halide of Tl or Pb is typically about 10% too narrow.", "With spin–orbit coupling a gap in r²SCAN+rVV10 is usually too narrow, so it needn't be nearer the real one than the gap without."], "values": {"mean_charges_e": {"K": 0.82, "Tl": 0.59, "Ga": 0.58, "I": -0.66}, "charges_of_unlike_sites_e": {"I1": -0.66, "I2": -0.7, "I3": -0.63}, "mean_basin_volumes_Å3": {"K": 22.2, "Tl": 34.0, "Ga": 26.3, "I": 53.5}}, "structure": {"cell": {"a": 21.312, "b": 4.865, "c": 9.802, "beta": 103.68}, "sites": [["K", "4i", 0.3357, 0, 0.1665], ["Tl", "2a", 0, 0, 0], ["Tl", "4i", 0.3305, 0, 0.6613], ["Ga", "2c", 0, 0, 0.5], ["I", "4i", 0.1596, 0, 0.5832], ["I", "4i", 0.1677, 0, 0.0851], ["I", "4i", 0.4977, 0, 0.7362]], "relaxed_in": "r²SCAN+rVV10", "starting_structure": "a calculated one from the Alexandria database"}, "ground_state": {"method": "r²SCAN+rVV10", "program": "our DFT code", "energy_above_hull_meV_per_atom": 50, "magnetic_order": "none"}, "run_times": {"this_property": ["Our DFT code, r²SCAN+rVV10 single point with Bader charges (12 atoms, 96 k-points): 20 s on 16 vCPUs (Intel Xeon)."]}}